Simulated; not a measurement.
{"formula": "FeAsO2Cl", "space_group": "P2_1/m", "property": "magnetic ground state among collinear orders", "method": {"name": "r²SCAN+U (U = 2.5 eV on Fe)", "program": "dft", "known_error": "On oxides and halides with a U in our tests, it told rightly whether a magnet has a net moment or is an antiferromagnet in 158 of 184, missed measured ordered moments by 0.3 μB on average, and gave an order to 10 of 11 that really have none. Its competing phases and elements may have used any of our builds. Put on one zero, their energies agreed within 0.13 meV per atom in nine of ten, but about one magnetic run in fifty ended in another state."}, "notes": ["The moments are spins alone, and a site's is that within a sphere whose radius is about 0.4 of its atom's shortest bond.", "In our tests on oxides, the gap in r²SCAN with a U missed measured ones by 0.5 eV on average, and was about as often too wide as too narrow."], "caution": "Some of these results are doubtful; see the notes after them.", "values": {"magnetic_order": "antiferromagnetic", "kind_of_order_is_decided_in_this_method": true, "net_moment_μB_per_formula_unit": 0.0, "site_moments_μB": {"Fe": [3.49, -3.49]}, "list_of_orders": [{"order": "the ground state's order (spins opposed in half of the Fe–Fe pairs at 3.22 Å, half at 3.96 Å, none at 5.91 Å and 2/3 at 7.02 Å)", "energy_meV_per_magnetic_atom": -1.6}, {"order": "spins opposed in half of the Fe–Fe pairs at 3.22 Å, half at 3.96 Å, none at 5.91 Å and all at 7.02 Å", "energy_meV_per_magnetic_atom": -1.6}, {"order": "spins opposed in half of the Fe–Fe pairs at 3.22 Å, half at 3.96 Å, all at 5.91 Å and 1/3 at 7.02 Å", "energy_meV_per_magnetic_atom": -1.4}, {"order": "spins opposed in none of the Fe–Fe pairs at 3.22 Å, all at 3.96 Å, all at 5.91 Å and all at 7.02 Å", "energy_meV_per_magnetic_atom": -1.2}, {"order": "parallel spins", "energy_meV_per_magnetic_atom": 0}, {"order": "spins opposed in all of the Fe–Fe pairs at 3.22 Å, all at 3.96 Å, none at 5.91 Å and 1/3 at 7.02 Å", "energy_meV_per_magnetic_atom": 5.2}]}, "structure": {"cell": {"a": 5.906, "b": 3.782, "c": 7.025, "beta": 105}, "sites": [["Fe", "2e", 0.1951, 0.25, 0.4459], ["As", "2e", 0.149, 0.25, 0.9036], ["O", "2e", 0.9578, 0.25, 0.08], ["O", "2e", 0.9614, 0.25, 0.6522], ["Cl", "2e", 0.5461, 0.25, 0.3154]], "relaxed_in": "r²SCAN+U (U = 2.5 eV on Fe)", "starting_structure": "a calculated one from the Alexandria database"}, "ground_state": {"method": "r²SCAN+U", "program": "dft", "energy_above_hull_meV_per_atom": 77}, "notes_on_the_results": {"notes": ["By their coarse meshes of k-points, the list's energies can be several meV off.", "Spins are opposed in half of the Fe–Fe pairs at 3.22 Å and in all at 3.78 Å. The spins form (010) layers 1.9 Å apart, two up and two down.", "This is the lowest state found from 13 collinear starts. The list's distances and energies, per Fe, are from rougher runs with fewer k-points, on the structure relaxed from parallel spins. With the full k-points, and relaxed only where that promised a gain, this state lies 1.6 meV per Fe below parallel spins. Relaxing this order promised next to no gain, so its structure is the one to which the parallel start relaxed. The list leaves out further states, from −1.2 up.", "The electrons with a U may settle in several states, and this is the lowest that a search found in this cell."]}}